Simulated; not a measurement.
{"formula": "K3Ca2MoO6", "space_group": "C2/m", "property": "orbital make-up of the electronic states", "method": {"name": "r²SCAN+U (U = 2.7 eV on Mo), with Löwdin's projections of the states", "program": "our DFT code", "known_error": "In our tests on eleven compounds of Cr to Ni, VASP's U, which acts on other orbitals than our DFT code's, gave the d states 1 to 9 points more of the valence edge, in one made the lowest empty state another band's, and moved the d states' centre up by up to 0.4 eV and the anion's p down by up to 0.6 in the five where those were compared, while another choice of orbitals often changes a share by 10 to 60% of itself."}, "notes": ["Our DFT code projects the states on free atoms' orbitals, made orthogonal by Löwdin's method, and our own script averages over energy, so counts and shares are approximate.", "A shell's centre is the mean energy of the middle 80% of its filled states, over all its element's atoms, and its marks are the means around their 10% and 90% points. Its count includes its share of the bonds, so a formally empty shell has one too.", "What a shell has below the lowest energy that is counted, as in the 2s bands of N, O and F, is left out, so its count can be short.", "Energies are from the valence-band top, and states are counted down to −12 eV, or −17 for K 3p. A shell may have gaps between its marks, so its centre is a mean and needn't be a level. Weight in a distant band can pull a mark far out, and the centre too.", "The U lowers the filled states of the shell that it acts on and raises the empty ones, so these figures depend on its size.", "The shares of the highest filled and the lowest empty state are means over any states that are degenerate with them. Those within 0.3 eV can differ, since a flatter band nearby can outweigh that state.", "The rest of the states lies in shells that aren't named, such as most elements' outer s, or in no orbital, as between the atoms. Most metals' empty p shells aren't projected on, so their neighbours' counts and shares take in part of that weight.", "The empty d shell of Ca is projected on for the shares, and not for the counts.", "The d shell of Ca is wide enough to take in part of the neighbours' states, so its weight in the filled states can be too high.", "The remaining notes are on the crystal's structure and ground state.", "The gap in r²SCAN+U may be too narrow, but a U on Mo or W can also open a gap in a crystal that is really a metal.", "r²SCAN+U can choose the wrong magnetic order, or give one to a crystal that really has none.", "A U can give moments to a compound with one d electron that really has none, as it does the metal SrVO₃, and VO₂, whose ions really pair."], "caution": "The crystal's structure or ground state is in some doubt; see the notes after the results.", "structure": {"cell": {"a": 5.783, "b": 10.116, "c": 6.369, "beta": 107.67}, "sites": [["K", "2a", 0, 0, 0], ["K", "4g", 0, 0.3301, 0], ["Ca", "4h", 0, 0.1698, 0.5], ["Mo", "2d", 0, 0.5, 0.5], ["O", "4i", 0.2813, 0, 0.6786], ["O", "8j", 0.2108, 0.3526, 0.6869]], "relaxed_in": "r²SCAN+U (U = 2.7 eV on Mo)", "starting_structure": "a calculated one from the Alexandria database"}, "values": {"filled_shells": {"K 3p": {"electrons_per_atom": 5.9, "centre_eV": -13.98, "lower_mark_eV": -14.5, "upper_mark_eV": -13.7}, "Mo 4d": {"electrons_per_atom": 3.5, "centre_eV": -4.52, "lower_mark_eV": -5.4, "upper_mark_eV": -1.1}, "O 2p": {"electrons_per_atom": 5.2, "centre_eV": -3.01, "lower_mark_eV": -4.8, "upper_mark_eV": -1.9}}, "shares_within_0.3_eV_of_the_valence_band_top_percent": {"O 2p": 48, "Mo 4d": 44, "Ca 3d": 2, "the rest": 6}, "shares_within_0.3_eV_of_the_conduction_band_bottom_percent": {"Mo 4d": 63, "O 2p": 28, "Ca 3d": 2, "the rest": 7}, "shares_of_the_highest_filled_state_percent": {"O 2p": 49, "Mo 4d": 43, "Ca 3d": 2, "the rest": 6}, "shares_of_the_lowest_empty_state_percent": {"Mo 4d": 61, "O 2p": 24, "Ca 3d": 4, "the rest": 11}}, "ground_state": {"method": "r²SCAN+U", "program": "our DFT code", "energy_above_hull_meV_per_atom": 32, "magnetic_order": "antiferromagnetic"}, "notes_on_the_results": {"notes": ["The highest energy at which K 3p holds most of the states is −13.59 eV, and the next band begins 8.00 eV above that.", "The remaining notes are on the crystal's structure and ground state.", "The lowest calculated mixture of competing phases rests on the fitted energy of Mo, with which that metal's compounds are usually off by 0.1 eV for each of its atoms, and seldom by over 0.3. Alloys and other metal-rich compounds of Mo are left out in r²SCAN+U, and one of them might lower the mixture.", "The electrons with a U may settle in several states, and this is the lowest that a search found in this cell."]}, "run_times": {"this_property": ["Our DFT code, r²SCAN+U single point with density of states, 2 runs (24 atoms, 75 k-points, 605-point k-mesh for the density of states, spin-polarised): 68 to 73 s each on 16 vCPUs (AMD EPYC).", "Of these, the runs added for the analysis of the shells (methods run: r²SCAN+U) used 19 vCPU-minutes.", "Of these, the runs added for the analysis of the band edges (methods run: r²SCAN+U) used 18 vCPU-minutes.", "A calculation may also rest on runs that weren't added for it."]}}